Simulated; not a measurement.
{"formula": "C11H14ClN3O", "space_group": "P2_1", "property": "refractive index and optical absorption", "method": {"name": "r²SCAN+rVV10 by independent particles, moved to HSE06's gap, without excitons, local fields, phonons or spin–orbit coupling", "program": "dft", "known_error": "In our tests on three crystals of molecules or rare-gas atoms the refractive index was 6 to 9% too high, partly because their relaxed cells are denser than the measured ones."}, "notes": ["Local fields, which are strong in a molecule or a molecular ion, would lower the index most along its bonds, and can halve the birefringence, though they hardly changed a carbonate's.", "The onsets rest on HSE06's gap, which is too narrow in such crystals, and leave out excitons, which lower a real edge and so take back much of that error, or reverse it. In our two tests, that gap lay 0.3 and 0.4 eV above the measured edge of absorption.", "Coordinates of k are in the reciprocal axes of the conventional cell.", "The remaining notes are on the crystal's structure and ground state.", "In a crystal of molecules, the gap in r²SCAN+rVV10 was typically 35 to 45% narrower than by G₀W₀ in our tests."], "caution": "The crystal's structure or ground state is in some doubt; see the notes after the results.", "values": {"refractive_index_at_long_wavelengths": 1.78, "electronic_permittivity": 3.17, "refractive_index_at_589_nm": 1.83, "refractive_index_at_589_nm_by_polarisation": {"along c": 1.68, "along b": 1.82, "perpendicular to the bc plane": 1.98}, "birefringence_at_long_wavelengths": 0.256, "birefringence_at_589_nm": 0.297, "abbe_number": 21, "onset_of_direct_absorption_at_1_per_μm_eV": 4.14, "onset_above_band_gap_eV": 0.0, "onset_of_direct_absorption_at_10_per_μm_eV": 4.18, "direct_absorption_at_589_nm_per_μm": 0, "efficiency_of_an_ideal_solar_cell_0.5_μm_thick_by_direct_absorption_percent": 0.0}, "structure": {"cell": {"a": 7.446, "b": 5.2, "c": 14.279, "beta": 102.22}, "sites": [["C", "2a", -0.0148, 0.0183, 0.3361], ["C", "2a", 0.0109, 0.2373, 0.3969], ["C", "2a", 0.1377, 0.8703, 0.3273], ["C", "2a", 0.1838, 0.3124, 0.448], ["C", "2a", 0.2075, 0.5, 0.7049], ["C", "2a", 0.2973, 0.2928, 0.771], ["C", "2a", 0.2891, 0.7032, 0.6684], ["C", "2a", 0.3671, 0.3675, 0.8763], ["C", "2a", 0.3094, 0.9452, 0.3775], ["C", "2a", 0.3326, 0.1633, 0.437], ["C", "2a", 0.5164, 0.5711, 0.89], ["H", "2a", 0.1118, 0.3204, 0.9098], ["H", "2a", 0.1621, 0.6351, 0.8952], ["H", "2a", 0.1218, 0.7015, 0.2816], ["H", "2a", 0.2598, 0.4752, 0.9934], ["H", "2a", 0.1843, 0.9988, 0.5688], ["H", "2a", 0.2016, 0.1332, 0.77], ["H", "2a", 0.2015, 0.4822, 0.493], ["H", "2a", 0.2212, 0.128, 0.123], ["H", "2a", 0.2929, 0.8081, 0.1376], ["H", "2a", 0.4209, 0.1934, 0.9144], ["H", "2a", 0.4162, 0.2133, 0.7473], ["H", "2a", 0.4322, 0.7572, 0.6811], ["H", "2a", 0.4293, 0.834, 0.3708], ["H", "2a", 0.4696, 0.2167, 0.4747], ["O", "2a", 0.4855, 0.7934, 0.9133], ["N", "2a", 0.2156, 0.4586, 0.9205], ["N", "2a", 0.1587, 0.8451, 0.6075], ["N", "2a", 0.3228, -0.0056, 0.1267], ["Cl", "2a", 0.0428, 0.473, 0.1137]], "relaxed_in": "r²SCAN+rVV10", "starting_structure": "a measured one from the Crystallography Open Database"}, "ground_state": {"method": "r²SCAN+rVV10", "program": "dft", "energy_above_hull_meV_per_atom": 136, "magnetic_order": "none"}, "notes_on_the_results": {"notes": ["Every transition is moved up by 0.71 eV, which makes the least direct gap 4.14 eV, as in HSE06. That is also its band gap.", "The transition across r²SCAN+rVV10's least direct gap, at a point near k = (0.01, 0.46, 0.1), is allowed: its Kane energy 2|p|²/m is 1.22 eV, as a mean over polarisations. That is summed over the 2 transitions within about 0.03 eV of the lowest. Another strong transition lies only 0.04 eV higher, and isn't counted.", "Some polarisation reaches 1 per μm at 4.14 eV, and at 4.63 eV all of them do, a spread of 0.49 eV. The first polarisation lies along b and the last at 33° from c, 90° apart.", "Up to 11 eV, the mean ε₂, smoothed by 0.1 eV, has peaks of 3.9 at 5.3 eV and 1.6 at 7.0 eV.", "The remaining notes are on the crystal's structure and ground state.", "The crystal's relaxation moved far from the starting structure.", "Its volume ends 7% smaller than in the measured structure from which it began. The calculation leaves out thermal and zero-point expansion."]}, "run_times": {"this_property": ["HSE06 single point with band energies (60 atoms, 12 k-points, bands at 8 k-points): 31 s on 16 vCPUs (AMD EPYC).", "r²SCAN+rVV10 single point with independent-particle optics (60 atoms, 36 k-points, 18-point k-mesh for the optics, 223 bands, k·p interpolation between the k-points): 29 s on 16 vCPUs (AMD EPYC).", "r²SCAN+rVV10 single point with independent-particle optics (60 atoms, 36 k-points, 1 k-point for the optics, 82 empty bands): 24 s on 16 vCPUs (AMD EPYC).", "Together these used 22 vCPU-minutes."]}}